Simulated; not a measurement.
{"material": "amorphous Ge₄₄Se₃₈Te₁₈", "nominal_atomic_percent": {"Ge": 44.0, "Se": 38.0, "Te": 18.0}, "how_its_cells_were_made": "A learned potential (a NEP) cooled 6 melts of about 100 atoms (starting temperature 1200 K) at 0.7 K/ps, under 0.3 GPa, and another, PET-MAD, annealed them. VASP, in r²SCAN+rVV10 without spin, then relaxed each glass's atoms and volume at 0 K. The melts were cooled under a load, which was chosen to bring six trial glasses near their measured densities. So fast a quench leaves more disorder than a real glass has, and the composition may really crystallise or unmix.", "cell": "Number 4 of 6. One cell's values scatter about the glass's.", "atoms_in_the_cell": {"Ge": 44, "Se": 38, "Te": 18}, "structure": {"method": "A learned potential's quench, last relaxed in r²SCAN+rVV10 by our DFT code.", "cubic_cell_side_angstrom": 14.18, "positions_angstrom": {"Ge": [[1.79, 4.83, 3.77], [1.26, 11.7, 1.76], [8.57, 9.39, 5.75], [7.49, 7.19, 5.29], [5.3, 4.63, 10.58], [7.14, 4.96, 12.88], [6.71, 5.85, 2.5], [13.0, 0.64, 6.55], [10.7, 12.38, 4.51], [12.66, 11.34, 12.62], [5.4, 12.92, 2.89], [13.08, 14.02, 0.49], [9.7, 10.24, 7.79], [7.38, 7.99, 9.2], [12.7, 8.29, 7.78], [8.03, 11.54, 9.19], [3.74, 12.67, 8.04], [1.16, 8.39, 12.74], [2.32, 10.48, 4.7], [0.5, 4.0, 0.63], [7.72, 9.61, 2.14], [13.57, 7.64, 4.36], [9.49, 13.67, 11.63], [7.05, 11.3, 5.72], [0.31, 12.8, 6.83], [12.87, 2.96, 8.82], [1.78, 1.1, 2.49], [2.76, 7.07, 9.51], [4.24, 10.09, 11.35], [12.51, 2.26, 0.31], [7.53, 1.64, 3.39], [9.35, 1.11, 6.68], [9.44, 2.26, 13.9], [14.11, 10.28, 6.91], [3.91, 2.83, 2.59], [13.96, 5.37, 10.99], [6.2, 12.25, 13.18], [6.24, 3.76, 7.0], [5.92, 1.08, 10.14], [2.67, 2.58, 9.11], [13.51, 9.4, 1.2], [10.29, 4.26, 11.17], [7.25, 8.52, 13.0], [13.52, 13.93, 10.51]], "Se": [[4.88, 10.14, 13.66], [1.49, 1.77, 0.14], [12.11, 5.59, 12.36], [11.29, 1.22, 5.05], [8.37, 13.24, 5.1], [11.24, 1.9, 12.29], [5.14, 10.98, 4.3], [2.86, 5.08, 1.67], [2.23, 9.61, 7.08], [0.12, 3.02, 10.76], [9.18, 9.0, 0.28], [13.76, 10.07, 4.49], [6.31, 3.52, 2.06], [10.84, 8.65, 9.2], [6.01, 11.1, 7.88], [11.29, 11.76, 6.91], [5.18, 7.93, 10.57], [6.06, 6.66, 0.31], [5.38, 0.66, 4.27], [10.5, 1.56, 1.71], [7.61, 6.06, 7.4], [1.86, 9.88, 11.02], [9.22, 4.61, 0.03], [8.82, 6.28, 3.5], [11.05, 4.39, 8.74], [8.16, 2.97, 5.43], [13.89, 13.58, 2.71], [5.38, 6.89, 4.19], [1.8, 8.93, 0.73], [3.41, 3.56, 4.91], [12.22, 11.85, 10.35], [8.33, 13.86, 9.23], [2.09, 12.95, 5.28], [11.91, 0.73, 8.76], [3.72, 4.93, 8.49], [1.53, 6.84, 5.04], [11.81, 7.17, 5.88], [1.25, 13.42, 8.92]], "Te": [[8.62, 6.73, 11.25], [0.08, 6.28, 8.52], [7.46, 3.23, 9.4], [0.27, 2.83, 6.76], [10.02, 9.82, 3.68], [8.35, 10.95, 11.72], [7.45, 0.98, 12.87], [11.02, 12.35, 0.2], [3.49, 13.33, 1.18], [4.42, 12.65, 10.75], [12.73, 6.98, 2.05], [2.1, 5.96, 12.12], [13.84, 3.45, 3.21], [0.73, 12.54, 13.28], [4.66, 1.07, 7.69], [3.91, 2.57, 11.63], [12.66, 8.73, 12.8], [7.57, 12.35, 1.52]]}}, "density": {"method": "The volume that VASP's r²SCAN+rVV10 gave after the learned potential's quench.", "known_error": "It was about 4% under the measured density in 32 chalcogenide glasses and films.", "g_per_cm3": 4.95}, "thermal_conductivity": {"method": "Calculated by the harmonic theory of Allen and Feldman, in r²SCAN+rVV10 without spin, by our plane-wave PAW DFT code. That relaxed the cell's atoms again at its volume, to 0.003 eV/Å, and found its force constants by perturbation theory, at 300 eV and Γ. They were interpolated to 4×4×4 wavevectors. The long-ranged forces of the Born charges are left out in this cell, where the filled and empty levels at that k-point, which may be a defect's, lie within 0.5 eV, and the levels there are smeared by 0.05 eV. A mode's diffusivity sums its couplings to the others by the heat flux, and we gave that sum's delta function a Gaussian's standard deviation of 0.38 meV, which is four spacings of the lower half of the modes. The modes have Bose–Einstein statistics, and the structure is frozen at every temperature. Anharmonicity, the long free paths of sound waves, any electrons' heat and a film's interfaces are left out.", "known_error": "It usually reads low, and it failed its check on changes. For about 35 chalcogenide glasses and films at room temperature, it gave a median of about 0.75 of the measured value, and 0.6 to 1.15 for eight in ten. Most bulk selenides read about 0.7, as did Ge₂Sb₂Te₅, the best-measured film, while one laboratory's films and two Te-rich glasses mostly read high. It followed the changes among bulk Ge–Ga–Se glasses, but among like tellurides it did worse than assuming none. Other temperatures are unchecked, and many such glasses soften or crystallise below 600 K.", "at_300_k_w_per_m_k": 0.178, "along_x_y_and_z_at_300_k_w_per_m_k": [0.159, 0.211, 0.164], "by_temperature_w_per_m_k": {"100 K": 0.161, "150 K": 0.171, "200 K": 0.175, "250 K": 0.177, "300 K": 0.178, "400 K": 0.179, "500 K": 0.18, "600 K": 0.18}}, "run_times": ["r²SCAN+rVV10 relaxation, perturbation theory and Allen–Feldman sums in our DFT code (100 atoms): 1,068 s on 16 vCPUs (Intel Xeon)."]}